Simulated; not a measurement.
{"formula": "Sr2AuIn8", "space_group": "P4/mmm", "property": "plasma frequency and Fermi velocity", "method": {"name": "r²SCAN", "program": "The DFT code and BoltzTraP2 26.3.1", "known_error": "In our tests on 28 metals, its plasma frequencies missed the measured ones by 13% in the median and were mostly too high, most of all in the magnets Fe and FeSn, at 1.7 and 2.6 times the measured."}, "notes": ["BoltzTraP2 interpolated the bands from 1155 irreducible k-points. The sums over the Fermi surface are at 300 K, without spin–orbit coupling. The plasma frequency is Drude's, unscreened. All electrons are taken to have one mean free path λ, which isn't calculated. Correlations that make electrons heavier are left out."], "structure": {"cell": {"a": 4.863, "c": 12.443}, "sites": [["Sr", "2g", 0, 0, 0.3092], ["Au", "1a", 0, 0, 0], ["In", "2e", 0, 0.5, 0.5], ["In", "2h", 0.5, 0.5, 0.2996], ["In", "4i", 0, 0.5, 0.1251]], "relaxed_in": "r²SCAN", "starting_structure": "a calculated one from the Alexandria database"}, "values": {"plasma_frequency_eV": 5.19, "rms_fermi_velocity_1e5_m_per_s": 7.71, "resistivity_times_mean_free_path_1e-16_ohm_m2": 15.3, "lowest_plasma_frequency_eV": 4.23, "highest_plasma_frequency_eV": 5.61, "resistivity_times_mean_free_path_along_best_axis_1e-16_ohm_m2": 13.7, "resistivity_times_mean_free_path_along_worst_axis_1e-16_ohm_m2": 20.1}, "ground_state": {"method": "r²SCAN", "program": "dft", "energy_above_hull_meV_per_atom": 82, "magnetic_order": "none"}, "notes_on_the_results": {"notes": ["The plasma frequency is 5.61 eV in the ab plane and 4.23 along c, with a root mean square of 5.19. On their own k-mesh, these sums have 0.46 states per eV and atom at the Fermi level.", "The resistivity times λ is 13.7 × 10⁻¹⁶ Ω m² in the ab plane and 20.1 along c, with a harmonic mean of 15.3."]}, "run_times": {"this_property": ["r²SCAN single point with band energies (11 atoms, 144 k-points, bands at 40 k-points): 29 s on 4 vCPUs (Intel Xeon).", "r²SCAN single point with band energies, 8 runs (11 atoms, 144 k-points): from 18 s (bands at 320 k-points) to 50 s (bands at 1,155 k-points) on 16 vCPUs, summing to 4.4 min.", "BoltzTraP2, band interpolation and Boltzmann transport, 5 runs (11 atoms, 7 bands): from 6 s (40 irreducible k-points) to 19 s (1,155 irreducible k-points) on 4 vCPUs (AMD EPYC), summing to 54 s.", "Together these used 76 vCPU-minutes."]}}